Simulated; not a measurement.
{"formula": "Ca6N3IF2", "space_group": "P-3m1", "property": "relaxed structure and formation energy", "method": {"name": "r²SCAN", "program": "dft", "known_error": "On compounds other than oxides and halides in our tests, it missed measured formation enthalpies by 0.06 eV per atom and volumes by 1.6% on average. Its competing phases and elements may have used any of our builds. Put on one zero, their energies agreed within 0.13 meV per atom in nine of ten, but about one magnetic run in fifty ended in another state."}, "notes": ["A learned potential took the relaxation's first steps, and DFT finished it. No distortion of lower symmetry was looked for, except any that an order of spins or orbitals brings, so the crystal may be unstable against one.", "The values with spin–orbit coupling rest on a further run, with no atom moved. All the others leave it out.", "The hull is built from a list of measured and predicted phases of these elements, in the same method. Most of those were relaxed by a learned potential and then loosely by DFT, which in a few left the potential's cell as it was.", "A label such as Ca1 counts that element's sites, in the structure's order.", "The formation energy is relative to fcc Ca, N₂ molecules, solid I₂ and F₂ molecules.", "Our list of phases has no other structure of this formula, so none was compared.", "The gap in r²SCAN is typically 20 to 30% too narrow, by our tests.", "With spin–orbit coupling a gap in r²SCAN is usually too narrow, so it needn't be nearer the real one than the gap without."], "structure": {"cell": {"a": 3.63, "c": 18.588}, "sites": [["Ca", "2c", 0, 0, 0.2346], ["Ca", "2d", "1/3", "2/3", 0.0659], ["Ca", "2d", "1/3", "2/3", 0.6336], ["N", "1a", 0, 0, 0], ["N", "2d", "1/3", "2/3", 0.3004], ["I", "1b", 0, 0, 0.5], ["F", "2d", "1/3", "2/3", 0.8498]], "relaxed_in": "r²SCAN", "before_relaxation": {"source": "a calculated one, made by putting other elements into a structure from the Materials Project or the Crystallography Open Database and relaxing it with the learned potential PET-OMat", "space_group": "P-3m1", "cell": {"a": 3.647, "c": 18.939}, "sites": [["Ca", "2c", 0, 0, 0.2373], ["Ca", "2d", "1/3", "2/3", 0.0652], ["Ca", "2d", "1/3", "2/3", 0.6323], ["N", "1a", 0, 0, 0], ["N", "2d", "1/3", "2/3", 0.3025], ["I", "1b", 0, 0, 0.5], ["F", "2d", "1/3", "2/3", 0.8485]]}}, "values": {"formation_energy_eV_per_atom": -1.942, "energy_above_hull_meV_per_atom": 28, "cohesive_energy_eV_per_atom": 4.43, "band_gap_eV": 2.22, "gap_is_direct": true, "least_direct_gap_eV": 2.22, "density_g_per_cm3": 3.5, "volume_Å3_per_atom": 17.67, "magnetic_order": "none", "formation_energy_with_spin_orbit_eV_per_atom": -1.939, "band_gap_with_spin_orbit_eV": 1.9, "least_direct_gap_with_spin_orbit_eV": 1.9, "dimensions_of_bonding": 3, "is_polar": false, "nearest_neighbours_Å": {"Ca–N": 2.43, "Ca–F": 2.62, "Ca–I": 3.25}, "neighbours": {"Ca1 and Ca2": "3 N at 2.43 Å and 3 F at 2.62 Å [CaN₃F₃ octahedron, angles 87 to 97°]", "Ca3": "3 N at 2.43 Å, 3 Ca at 3.22 Å and 3 I at 3.25 Å [CaN₃I₃ octahedron, angles 68 to 97°]", "N1 and N2": "6 Ca at 2.43 Å", "I": "6 Ca at 3.25 Å", "F": "6 Ca at 2.62 Å"}, "lowest_mixture_of_other_formulas": [{"formula": "Ca2NF", "space_group": "I4_1/amd", "share_of_atoms": 0.667, "formation_energy_eV_per_atom": -2.265, "structure_is_from": "the Materials Project"}, {"formula": "Ca2NI", "space_group": "P6_3/mmc", "share_of_atoms": 0.333, "formation_energy_eV_per_atom": -1.38, "structure_is_from": "the Materials Project"}], "energy_above_that_mixture_meV_per_atom": 28}, "notes_on_the_results": {"notes": ["Through their 3 N and 3 F, Ca1 and Ca2 each share edges with 12 Ca, and corners with 6 Ca (Ca–N/F–Ca 180°). Through its 3 N and 3 I, Ca3 shares edges with 12 Ca, and corners with 6 Ca (Ca–N/I–Ca 180°).", "No moments survive from a start with parallel spins.", "The band gap is direct, at Γ."]}, "run_times": {"relaxation_and_ground_state": ["r²SCAN single point, 3 runs (12 atoms): from 11 s (36 k-points) to 22 s (200 k-points) on 4 vCPUs (Intel Xeon), summing to 51 s.", "r²SCAN relaxation (12 atoms, 98 k-points, 6 steps): 32 s on 4 vCPUs (Intel Xeon).", "r²SCAN single point with band energies, 2 runs (12 atoms, 98 k-points): 17 s (bands at 3 k-points) and 19 s (bands at 38 k-points) on 4 vCPUs (Intel Xeon).", "r²SCAN+SOC single point with band energies, 2 runs (12 atoms, 36 k-points): 13 s (bands at 8 k-points) and 14 s (with a search for the band edges over many further k-points) on 16 vCPUs (Intel Xeon).", "Together these used 15 vCPU-minutes."]}}